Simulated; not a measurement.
{"formula": "SO3", "space_group": "P2_1/c", "property": "Seebeck coefficient against doping and temperature", "of": {"carriers": "electrons"}, "method": {"name": "Boltzmann equation at a constant relaxation time, on r²SCAN's bands with spin–orbit coupling and without rVV10", "program": "The DFT code and BoltzTraP2 26.3.1", "known_error": "In our only tests with gaps over 1 eV in r²SCAN, on three oxides and TiCoSb, whose gaps reach 2.2 eV, it fell short of all 14 measured coefficients, typically by a third. Our checks add no k-points between the lines that a note describes, so a value can occasionally be off by several times what they show, above all where many bands cross near an edge, as in a supercell."}, "notes": ["Each mass is that of one parabolic band with as many electrons and the same conductivity or Seebeck coefficient.", "The values without an axis are for grains of all orientations side by side. In so low a symmetry the axes are the conductivity's principal ones, which are found anew at each doping and temperature.", "While one sign of carrier conducts, the coefficient depends on how the relaxation time changes with energy, and not on its length. The second set of values has scattering in proportion to the density of states, which in doped crystals missed measurements by more, nearly always falling short, and sometimes had the wrong sign.", "The highest power factor is sought among the dopings of 10¹⁷ to 10²¹ per cm³ that give the coefficient the carriers' own sign, and leave the Fermi level within 0.5 eV of the gap.", "Doping only moves the Fermi level in the static crystal's bands, which is crude at 10²¹ per cm³. Phonon drag and polarons are left out, and whether the crystal can be so doped or so heated isn't calculated.", "The remaining notes are on the crystal's structure and ground state.", "The gap in r²SCAN+rVV10 is typically 20 to 30% too narrow, by our tests."], "values": {"net_doping_per_cm3": [1e+18, 1e+19, 1e+20, 1e+21], "seebeck_coefficient_microvolt_per_K": {"300 K": [-466, -272, -105, -25], "600 K": [-558, -361, -175, -49], "900 K": [-612, -414, -223, -72]}, "seebeck_coefficient_with_scattering_by_density_of_states_microvolt_per_K": {"300 K": [-419, -226, -70, -3], "600 K": [-506, -309, -128, -9], "900 K": [-555, -358, -168, -19]}, "seebeck_coefficient_by_axis_microvolt_per_K": {"best conducting": {"300 K": [-467, -272, -106, -27], "600 K": [-559, -362, -177, -55], "900 K": [-615, -417, -226, -82]}, "second": {"300 K": [-466, -272, -105, -24], "600 K": [-558, -360, -175, -48], "900 K": [-611, -413, -222, -68]}, "third": {"300 K": [-466, -271, -104, -21], "600 K": [-556, -360, -174, -41], "900 K": [-608, -411, -219, -61]}}, "conductivity_over_relaxation_time_1e18_per_ohm_m_s": {"300 K": [0.034, 0.34, 3.2, 24], "600 K": [0.032, 0.32, 3.1, 23], "900 K": [0.029, 0.29, 2.8, 21]}, "conductivity_over_relaxation_time_by_axis_1e18_per_ohm_m_s": {"best conducting": {"300 K": [0.037, 0.37, 3.6, 28], "600 K": [0.035, 0.35, 3.4, 27], "900 K": [0.033, 0.33, 3.2, 26]}, "second": {"300 K": [0.036, 0.36, 3.5, 25], "600 K": [0.034, 0.34, 3.3, 24], "900 K": [0.031, 0.31, 3.0, 23]}, "third": {"300 K": [0.028, 0.27, 2.6, 19], "600 K": [0.026, 0.26, 2.5, 18], "900 K": [0.024, 0.24, 2.3, 16]}}, "fermi_level_above_the_conduction_band_bottom_eV": {"300 K": [-0.08, -0.01, 0.09, 0.38], "600 K": [-0.21, -0.08, 0.06, 0.37], "900 K": [-0.36, -0.18, 0.02, 0.35]}, "conductivity_mass_in_electron_masses": {"300 K": [0.83, 0.84, 0.88, 1.2], "600 K": [0.89, 0.89, 0.92, 1.2], "900 K": [0.96, 0.96, 0.99, 1.3]}, "seebeck_mass_in_electron_masses": {"300 K": [0.81, 0.81, 0.82, 0.82], "600 K": [0.82, 0.82, 0.83, 0.82], "900 K": [0.83, 0.83, 0.84, 0.82]}, "highest_power_factor_over_relaxation_time_1e10_W_per_m_K2_s": {"300 K": 3.7, "600 K": 9.7, "900 K": 16}, "doping_at_that_power_factor_per_cm3": {"300 K": 6e+19, "600 K": 2e+20, "900 K": 3e+20}, "seebeck_coefficient_at_that_power_factor_microvolt_per_K": {"300 K": -136, "600 K": -141, "900 K": -151}, "gap_of_these_bands_eV": 6.16}, "structure": {"cell": {"a": 6.062, "b": 4.03, "c": 8.85, "beta": 109.95}, "sites": [["S", "4e", 0.1807, 0.024, 0.295], ["O", "4e", 0.0029, 0.2268, 0.6645], ["O", "4e", 0.2868, 0.1961, 0.4403], ["O", "4e", 0.2977, 0.6472, 0.7059]], "relaxed_in": "r²SCAN+rVV10", "starting_structure": "a measured one from the Crystallography Open Database"}, "ground_state": {"method": "r²SCAN+rVV10", "program": "dft", "energy_above_hull_meV_per_atom": 0, "magnetic_order": "none"}, "notes_on_the_results": {"notes": ["The bands have a gap of 6.16 eV, against a gap of 6.16 eV without spin–orbit coupling.", "Within 0.3 eV of their bottom, the conduction bands have minima at Γ (one valley).", "The sums count the calculated bands' states within 1.2 eV of the band edges, with BoltzTraP2's limit on the Fermi function's argument (fd._FD_XMAX) set to 60. For the second set, our script finds the mean squared velocity at each energy in bins of 0.005 meV, on up to eight randomly shifted k-meshes.", "BoltzTraP2 interpolated the bands from 424 k-points that symmetry leaves distinct, and misses further points near the edges by about 1 meV. The crystal's lattice planes lie up to 8.3 Å apart, so each k-point near a band edge was put on a line of 16 across the zone, at right angles to those planes. As a check, the sums were repeated with lines of half as many, and with a Fourier series that is smoother from one line to the next, each time with other random shifts. That changes the given tables of Seebeck coefficients and conductivities by 5% or less, with a coefficient's size taken as at least 86 μV/K and at most 500.", "The remaining notes are on the crystal's structure and ground state.", "Its volume ends 8% smaller than in the measured structure from which it began. The calculation leaves out thermal and zero-point expansion."]}, "run_times": {"this_property": ["r²SCAN single point (16 atoms, 50 k-points): 6 s on 4 vCPUs (AMD EPYC).", "r²SCAN single point (16 atoms, 200 k-points): 3 s on 16 vCPUs (AMD EPYC).", "r²SCAN single point with band energies (16 atoms, 50 k-points, bands at 112 k-points): 5 s on 16 vCPUs (AMD EPYC).", "r²SCAN single point with band energies (16 atoms, 50 k-points, bands at 21 k-points): 8 s on 4 vCPUs (AMD EPYC).", "r²SCAN+SOC single point with band energies, 4 runs (16 atoms, 50 k-points): from 51 s (bands at 63 k-points) to 3.4 min (bands at 153 k-points) on 16 vCPUs, summing to 8.8 min.", "BoltzTraP2, band interpolation and Boltzmann transport, 3 runs (16 atoms, 14 bands): from 32 s (216 irreducible k-points) to 39 s (424 irreducible k-points) on 4 vCPUs (AMD EPYC), summing to 1.8 min.", "BoltzTraP2, band interpolation and search for valleys (16 atoms, 14 bands, 124 irreducible k-points): 2 s on 4 vCPUs (AMD EPYC).", "Together these used 2.5 vCPU-hours."]}}